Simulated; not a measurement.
{"formula": "MgV4O4(PO4)4", "space_group": "P-1", "property": "Bader charges", "method": {"name": "r²SCAN+U (U = 1 eV on V), with Bader's analysis of the density", "program": "our DFT code", "known_error": "In our tests on over 100 crystals, our DFT code's and VASP's mean charges of an element differed by 0.01 e in the median, and by about 0.3 e at most, in perchlorates, where our DFT code's match a calculation with all the electrons."}, "notes": ["Sites are numbered by element in the order of the structure's list, and are given only where an element's atoms differ by 0.05 e or more.", "A Bader charge is not an oxidation state: in a salt it's usually smaller, and in an alloy it also counts how the atoms share the space.", "Our own script averages the atoms' charges, and gives any maximum of the density on a bond between two like atoms of a non-metal or metalloid to those atoms.", "The remaining notes are on the crystal's structure and ground state.", "r²SCAN+U can choose the wrong magnetic order, or give one to a crystal that really has none.", "A U can give moments to a compound with one d electron that really has none, as it does the metal SrVO₃, and VO₂, whose ions really pair."], "caution": "The crystal's structure or ground state is in some doubt; see the notes after the results.", "values": {"mean_charges_e": {"Mg": 1.77, "V": 2.37, "P": 3.9, "O": -1.34}, "charges_of_unlike_sites_e": {"V1": 2.2, "V2": 2.34, "V3": 2.46, "O1": -1.37, "O2": -1.53, "O3": -1.39, "O4": -1.44, "O5": -1.4, "O6": -1.53, "O7": -1.43, "O8": -1.38, "O9": -0.84, "O10": -1.14}, "mean_basin_volumes_Å3": {"Mg": 4.5, "V": 6.6, "P": 2.7, "O": 14.2}}, "structure": {"cell": {"a": 5.182, "b": 7.191, "c": 10.008, "alpha": 70.08, "beta": 76.36, "gamma": 69.27}, "sites": [["Mg", "1a", 0, 0, 0], ["V", "1d", 0.5, 0, 0], ["V", "1g", 0, 0.5, 0.5], ["V", "2i", 0.4805, 0.2537, 0.2596], ["P", "2i", 0.1206, 0.9409, 0.3169], ["P", "2i", 0.1317, 0.4493, 0.8142], ["O", "2i", 0.1281, 0.7291, 0.4265], ["O", "2i", 0.1636, 0.2414, 0.9316], ["O", "2i", 0.1674, 0.4102, 0.1601], ["O", "2i", 0.1934, 0.416, 0.6657], ["O", "2i", 0.1826, 0.9214, 0.6719], ["O", "2i", 0.2144, 0.9133, 0.1648], ["O", "2i", 0.3148, 0.0282, 0.3516], ["O", "2i", 0.3377, 0.5449, 0.8351], ["O", "2i", 0.33, 0.348, 0.3982], ["O", "2i", 0.3999, 0.8692, 0.9076]], "relaxed_in": "r²SCAN+U (U = 1 eV on V)", "starting_structure": "a calculated one from the Alexandria database"}, "ground_state": {"method": "r²SCAN+U", "program": "our DFT code", "energy_above_hull_meV_per_atom": 64, "magnetic_order": "ferromagnetic", "kind_of_order_is_decided_in_this_method": false}, "notes_on_the_results": {"notes": ["The remaining notes are on the crystal's structure and ground state.", "The magnetic order is undecided, since the lowest states are too close to rank with confidence.", "The gap depends on the order: in r²SCAN+U and on the same k-points, another state, with opposed spins and no net moment, has a gap that is 0.09 eV wider."]}, "run_times": {"this_property": ["Our DFT code, r²SCAN+U single point with Bader charges (29 atoms, 144 k-points, spin-polarised): 1.9 min on 16 vCPUs (AMD EPYC)."]}}